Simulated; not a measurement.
{"material": "Ga(010) on MgO(001) (rock salt structure)", "family": "metal films on oxides and halides", "design": {"metal": "Ga(010)", "substrate": "MgO(001)"}, "interface": "Ga(010) on MgO(001) (rock salt structure)", "metal_structure": "α-gallium", "model": "A clean film on a clean face, at 0 K. It is strained to a common cell with at least six of its atoms to a layer, and never to a smaller one or a multiple of that, even where the two lattices match, so it usually meets the face at many different sites. The work of adhesion is the work to part them, or twice the metal's surface energy if that is less. The contact angle follows from it by the Young–Dupré equation.", "method": "r²SCAN+rVV10 with PAW, in the DFT code. The learned potential PET-MAD searched for the face's reconstruction and the film's placing, and DFT relaxed the lowest that it found, with the ceramic's lower half held and the film's outer layers rigid. There is no dipole correction. Each material's crystal, the ceramic's surface energy and the metal's were calculated once beforehand, and aren't among this design's timed runs. The crystals are from the DFT code, and a surface energy whose method isn't given above is from the DFT code.", "check_against_measurements": {"summary": "The work of adhesion was compared with published wetting, mostly read at second hand (Harding 1970, Ogino 1973, Li 1992, Gladkikh 2015, and others). Nearly all is of liquid drops, whose works were divided by 0.78, the median ratio of the liquids' measured tensions to the calculated surface energies. On 46 pairs, changes were 0.73 J/m² off, against 0.84 for predicting none, but changes of substrate alone were no better than predicting none, and Fe, Co and Ni on silica came out about 1 J/m² too low. So the least change is supported only for a change of metal. A single contact angle, fitted to all pairs, does better, at 0.60. Pairs that reacted in the laboratory were left out, though some are allowed here, such as Ti on MgO. The angle was not scored, and the height and the barrier are unchecked. Three pairs that were found later, on Y₂O₃ and BaTiO₃, were missed by 0.4 to 0.6 J/m², and leave those figures nearly as they are. Only 16 of the listed crystals were compared, so the rest are unchecked, as are films of Sb, Bi and compounds.", "properties": {"work of adhesion": {"bar": "missed, with an error in a change of 0.73 J/m² where at most 0.45 was allowed, and 73% of signs right where 80% were needed", "least_change_taken_as_resolved": "0.8 J/m²"}}, "failed": {"a work of adhesion's change between two substrates": "an error in a change of 0.68 J/m², against a bar of 0.45 and 0.60 for predicting no change"}}, "caution": "Some of these results are doubtful; see the notes after them.", "work_of_adhesion_J_per_m2": 0.55, "work_to_part_J_per_m2": 0.55, "work_to_part_before_sides_relax_J_per_m2": 0.66, "work_to_part_by_PET_MAD_J_per_m2": 0.34, "given_back_as_sides_relax_J_per_m2": {"film": 0.02, "ceramic": 0.1}, "contact_angle_degrees": null, "metal_surface_energy_J_per_m2": 1.32, "ceramic_surface_energy_mean_of_both_faces_J_per_m2": 1.26, "first_layer_above_highest_ceramic_atom_angstrom": 3.01, "first_layer_to_nearest_ceramic_atom": {"Ga–O": {"least_angstrom": 2.06, "mean_angstrom": 3.3, "film_atoms": 8, "film_atoms_near_the_least": 2, "near_means_within_angstrom": 0.35}, "Ga–Mg": {"least_angstrom": 2.97, "mean_angstrom": 3.43, "film_atoms": 8, "film_atoms_near_the_least": 4, "near_means_within_angstrom": 0.35}}, "in_the_top_angstrom_of_a_cell_of_the_bare_face": "1 O and 1 Mg", "area_angstrom2": 79.2, "film_principal_strains": [-0.0025, -0.0092], "angle_as_laid_between_film_shortest_in_plane_bond_and_face_shortest_repeat_degrees": 33.4, "k_mesh": [3, 3, 1], "electron_barrier_with_HSE06_edges_eV": 3.53, "ceramic_HSE06_gap_on_its_mesh_eV": 6.61, "barrier_range_over_the_middle_atoms_eV": 0.35, "barrier_definition": "The bulk's HSE06 conduction edge, lined up on the electrostatic potential at the slab's middle atoms, less the slab's r²SCAN+rVV10 Fermi level. The range is the span of those atoms' line-ups. That span is between single sites of a thin, relaxed slab, and isn't the mean's error. In 173 test designs the innermost atoms alone moved the mean by at most about 0.25 eV.", "crystals": ["Ga is indexed in Cmce, with a = 4.461 Å, b = 7.564 Å, c = 4.491 Å, as DFT relaxed it."], "structure_relaxed_by_PET_MAD": {"cell_angstrom": [[8.899, 0.0, 0.0], [0.0, 8.899, 0.0], [0.0, 0.0, 29.869]], "elements": ["O", "O", "O", "O", "O", "O", "O", "O", "O", "Mg", "Mg", "Mg", "Mg", "Mg", "Mg", "Mg", "Mg", "Mg", "O", "O", "O", "O", "O", "O", "O", "O", "O", "Mg", "Mg", "Mg", "Mg", "Mg", "Mg", "Mg", "Mg", "Mg", "O", "O", "O", "O", "O", "O", "O", "O", "O", "Mg", "Mg", "Mg", "Mg", "Mg", "Mg", "Mg", "Mg", "Mg", "O", "O", "O", "O", "O", "O", "O", "O", "O", "Mg", "Mg", "Mg", "Mg", "Mg", "Mg", "Mg", "Mg", "Mg", "Ga", "Ga", "Ga", "Ga", "Ga", "Ga", "Ga", "Ga", "Ga", "Ga", "Ga", "Ga", "Ga", "Ga", "Ga", "Ga", "Ga", "Ga", "Ga", "Ga", "Ga", "Ga", "Ga", "Ga", "Ga", "Ga", "Ga", "Ga", "Ga", "Ga", "Ga", "Ga", "Ga", "Ga", "Ga", "Ga", "Ga", "Ga", "Ga", "Ga", "Ga", "Ga", "Ga", "Ga", "Ga", "Ga", "Ga", "Ga"], "positions_angstrom": [[1.483, 1.483, 5.5], [1.483, 4.45, 5.5], [1.483, 7.416, 5.5], [4.45, 1.483, 5.5], [4.45, 4.45, 5.5], [4.45, 7.416, 5.5], [7.416, 1.483, 5.5], [7.416, 4.45, 5.5], [7.416, 7.416, 5.5], [0.0, 8.899, 5.54], [0.0, 2.966, 5.54], [0.0, 5.933, 5.54], [2.966, 8.899, 5.54], [2.966, 2.966, 5.54], [2.966, 5.933, 5.54], [5.933, 8.899, 5.54], [5.933, 2.966, 5.54], [5.933, 5.933, 5.54], [0.0, 0.0, 7.622], [0.0, 2.966, 7.622], [0.0, 5.933, 7.622], [2.966, 0.0, 7.622], [2.966, 2.966, 7.622], [2.966, 5.933, 7.622], [5.933, 0.0, 7.622], [5.933, 2.966, 7.622], [5.933, 5.933, 7.622], [1.483, 1.483, 7.622], [1.483, 4.45, 7.622], [1.483, 7.416, 7.622], [4.45, 1.483, 7.622], [4.45, 4.45, 7.622], [4.45, 7.416, 7.622], [7.416, 1.483, 7.622], [7.416, 4.45, 7.622], [7.416, 7.416, 7.622], [1.485, 1.484, 9.719], [1.485, 4.446, 9.716], [1.485, 7.417, 9.706], [4.452, 1.484, 9.716], [4.452, 4.447, 9.71], [4.452, 7.415, 9.714], [7.416, 1.485, 9.716], [7.415, 4.448, 9.709], [7.415, 7.416, 9.715], [-0.001, 0.001, 9.74], [0.007, 2.964, 9.741], [0.001, 5.933, 9.733], [2.969, 0.001, 9.738], [2.961, 2.964, 9.742], [2.966, 5.932, 9.733], [5.934, -0.005, 9.74], [5.934, 2.962, 9.731], [5.933, 5.94, 9.738], [8.9, -0.001, 11.814], [8.895, 2.969, 11.836], [8.897, 5.931, 11.798], [2.97, -0.001, 11.812], [2.976, 2.966, 11.843], [2.971, 5.929, 11.803], [5.936, -0.005, 11.824], [5.937, 2.974, 11.824], [5.934, 5.923, 11.835], [1.487, 1.474, 11.876], [1.483, 4.453, 11.875], [1.485, 7.416, 11.816], [4.454, 1.479, 11.844], [4.452, 4.446, 11.81], [4.444, 7.414, 11.869], [7.418, 1.482, 11.844], [7.418, 4.45, 11.808], [7.424, 7.415, 11.872], [10.272, 5.422, 14.934], [10.259, 9.914, 15.033], [5.804, 5.795, 15.929], [5.773, 10.038, 14.984], [8.025, 7.086, 15.005], [8.003, 11.364, 15.543], [12.518, 7.069, 14.981], [12.479, 11.322, 15.758], [10.222, 3.278, 16.758], [10.278, 7.499, 16.646], [5.834, 3.352, 16.782], [5.88, 8.132, 16.862], [8.197, 4.953, 16.718], [8.242, 9.128, 16.827], [12.319, 4.948, 16.732], [12.375, 9.02, 16.868], [8.034, 5.564, 19.162], [8.034, 10.014, 19.162], [12.483, 5.564, 19.162], [12.483, 10.014, 19.162], [10.258, 7.033, 19.162], [10.258, 11.482, 19.162], [5.809, 7.033, 19.162], [5.809, 11.482, 19.162], [8.034, 3.34, 20.587], [8.034, 7.789, 20.587], [12.483, 3.34, 20.587], [12.483, 7.789, 20.587], [10.258, 4.808, 20.587], [10.258, 9.258, 20.587], [5.809, 4.808, 20.587], [5.809, 9.258, 20.587], [10.258, 5.564, 22.944], [10.258, 10.014, 22.944], [5.809, 5.564, 22.944], [5.809, 10.014, 22.944], [8.034, 7.033, 22.944], [8.034, 11.482, 22.944], [12.483, 7.033, 22.944], [12.483, 11.482, 22.944], [10.258, 3.34, 24.369], [10.258, 7.789, 24.369], [5.809, 3.34, 24.369], [5.809, 7.789, 24.369], [8.034, 4.808, 24.369], [8.034, 9.258, 24.369], [12.483, 4.808, 24.369], [12.483, 9.258, 24.369]]}, "structure_relaxed_by_DFT": {"cell_angstrom": [[8.899, 0.0, 0.0], [0.0, 8.899, 0.0], [0.0, 0.0, 29.869]], "elements": ["O", "O", "O", "O", "O", "O", "O", "O", "O", "Mg", "Mg", "Mg", "Mg", "Mg", "Mg", "Mg", "Mg", "Mg", "O", "O", "O", "O", "O", "O", "O", "O", "O", "Mg", "Mg", "Mg", "Mg", "Mg", "Mg", "Mg", "Mg", "Mg", "O", "O", "O", "O", "O", "O", "O", "O", "O", "Mg", "Mg", "Mg", "Mg", "Mg", "Mg", "Mg", "Mg", "Mg", "O", "O", "O", "O", "O", "O", "O", "O", "O", "Mg", "Mg", "Mg", "Mg", "Mg", "Mg", "Mg", "Mg", "Mg", "Ga", "Ga", "Ga", "Ga", "Ga", "Ga", "Ga", "Ga", "Ga", "Ga", "Ga", "Ga", "Ga", "Ga", "Ga", "Ga", "Ga", "Ga", "Ga", "Ga", "Ga", "Ga", "Ga", "Ga", "Ga", "Ga", "Ga", "Ga", "Ga", "Ga", "Ga", "Ga", "Ga", "Ga", "Ga", "Ga", "Ga", "Ga", "Ga", "Ga", "Ga", "Ga", "Ga", "Ga", "Ga", "Ga", "Ga", "Ga"], "positions_angstrom": [[1.483, 1.483, 5.5], [1.483, 4.45, 5.5], [1.483, 7.416, 5.5], [4.45, 1.483, 5.5], [4.45, 4.45, 5.5], [4.45, 7.416, 5.5], [7.416, 1.483, 5.5], [7.416, 4.45, 5.5], [7.416, 7.416, 5.5], [0.0, 8.899, 5.54], [0.0, 2.966, 5.54], [0.0, 5.933, 5.54], [2.966, 8.899, 5.54], [2.966, 2.966, 5.54], [2.966, 5.933, 5.54], [5.933, 8.899, 5.54], [5.933, 2.966, 5.54], [5.933, 5.933, 5.54], [0.0, 0.0, 7.622], [0.0, 2.966, 7.622], [0.0, 5.933, 7.622], [2.966, 0.0, 7.622], [2.966, 2.966, 7.622], [2.966, 5.933, 7.622], [5.933, 0.0, 7.622], [5.933, 2.966, 7.622], [5.933, 5.933, 7.622], [1.483, 1.483, 7.622], [1.483, 4.45, 7.622], [1.483, 7.416, 7.622], [4.45, 1.483, 7.622], [4.45, 4.45, 7.622], [4.45, 7.416, 7.622], [7.416, 1.483, 7.622], [7.416, 4.45, 7.622], [7.416, 7.416, 7.622], [1.49, 1.485, 9.734], [1.503, 4.447, 9.735], [1.492, 7.404, 9.735], [4.444, 1.485, 9.735], [4.431, 4.447, 9.734], [4.442, 7.404, 9.735], [7.416, 1.477, 9.709], [7.417, 4.446, 9.702], [7.416, 7.416, 9.709], [-0.006, -0.003, 9.722], [-0.008, 2.952, 9.714], [-0.009, 5.939, 9.714], [2.966, -0.003, 9.742], [2.966, 2.95, 9.708], [2.967, 5.938, 9.703], [5.94, -0.003, 9.722], [5.942, 2.952, 9.714], [5.943, 5.94, 9.714], [8.882, -0.008, 11.818], [8.887, 2.963, 11.799], [8.891, 5.925, 11.797], [2.967, -0.014, 11.842], [2.966, 2.953, 11.903], [2.969, 5.924, 11.934], [5.95, -0.007, 11.82], [5.947, 2.962, 11.797], [5.944, 5.926, 11.796], [1.44, 1.438, 11.857], [1.385, 4.439, 11.783], [1.438, 7.447, 11.846], [4.494, 1.437, 11.854], [4.551, 4.438, 11.781], [4.496, 7.447, 11.844], [7.417, 1.479, 11.826], [7.417, 4.445, 11.797], [7.417, 7.408, 11.828], [9.726, 6.486, 15.116], [9.72, 10.988, 15.004], [5.116, 6.487, 15.127], [5.103, 10.978, 15.031], [7.424, 7.674, 15.341], [7.417, 11.9, 15.973], [11.872, 5.665, 13.973], [11.862, 12.006, 13.988], [9.872, 4.284, 16.534], [10.004, 8.855, 16.466], [4.954, 4.268, 16.534], [4.811, 8.838, 16.461], [7.403, 5.487, 16.839], [7.405, 9.549, 17.096], [11.858, 6.924, 16.583], [11.851, 10.968, 16.629], [7.43, 6.927, 19.04], [7.43, 11.376, 19.04], [11.88, 6.927, 19.04], [11.88, 11.376, 19.04], [9.655, 8.395, 19.04], [9.655, 12.844, 19.04], [5.205, 8.395, 19.04], [5.205, 12.844, 19.04], [7.43, 4.702, 20.465], [7.43, 9.151, 20.465], [11.88, 4.702, 20.465], [11.88, 9.151, 20.465], [9.655, 6.17, 20.465], [9.655, 10.62, 20.465], [5.205, 6.17, 20.465], [5.205, 10.62, 20.465], [9.655, 6.927, 22.822], [9.655, 11.376, 22.822], [5.205, 6.927, 22.822], [5.205, 11.376, 22.822], [7.43, 8.395, 22.822], [7.43, 12.844, 22.822], [11.88, 8.395, 22.822], [11.88, 12.844, 22.822], [9.655, 4.702, 24.247], [9.655, 9.151, 24.247], [5.205, 4.702, 24.247], [5.205, 9.151, 24.247], [7.43, 6.17, 24.247], [7.43, 10.62, 24.247], [11.88, 6.17, 24.247], [11.88, 10.62, 24.247]]}, "notes_on_the_results": {"warnings": ["The first layer's atoms have moved sideways against one another by 0.7 Å in rms, so that layer has turned or rearranged under the rest of the film, and the results are for that structure. In PET-MAD this placing takes 0.34 J/m² to part, against a median of 0.33 for all 16.", "In the further relaxation the film rearranged, and one of its atoms moved by 1.7 Å along the normal against the rest.", "Ga(010) is a costly face of α-Ga (1.32 J/m², against 0.75 for (100) by the same method), so it overstates how strongly gallium can hold."], "why_null": "Values of contact_angle_degrees that aren't known to be sound are left out."}, "run_times": ["search of a film's placings with PET-MAD (120 atoms): 76 s on 16 vCPUs (Intel Xeon).", "r²SCAN+rVV10 relaxation of a slab, 5 runs (48 to 120 atoms): 40 to 257 s each on 16 vCPUs (AMD EPYC, Intel Xeon).", "r²SCAN+rVV10 relaxation of a joined cell, 2 runs (120 atoms): 2,340 to 2,378 s each on 16 vCPUs (Intel Xeon).", "r²SCAN+rVV10 relaxation of a bare slab, 2 runs (72 atoms): 121 to 229 s each on 16 vCPUs (Intel Xeon).", "r²SCAN+rVV10 relaxation of a bare film in the DFT code, 2 runs (48 atoms): 35 to 264 s each on 16 vCPUs (AMD EPYC, Intel Xeon).", "r²SCAN+rVV10 single point of a crystal (2 atoms): 12 s on 16 vCPUs (Intel Xeon).", "HSE06 single point of a crystal (2 atoms): 19 s on 16 vCPUs (Intel Xeon).", "r²SCAN+rVV10 single point of a joined cell (120 atoms): 50 s on 16 vCPUs (AMD EPYC)."]}